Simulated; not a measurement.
{"series": "Permittivity and gap: perovskite BaTiO₃ with 2 Na for Ba in 8 formula units, made neutral, with its cations in a quasi-random order, stress-free", "what_changes": "what makes it neutral", "about": "These values are gathered from the members' own records, and the series may have further members that aren't given here. A pair of members is compared in the methods that have both. The methods disagree on it if two put it in opposite orders, each by more than any stated margin, and it's otherwise too close to tell if one is within that margin. Signs are counted likewise. A percentage is null where the mean size is within the margin. Agreement between methods doesn't show that they're right.", "quantities": [{"quantity": "1000 over the mean static permittivity", "methods_and_checks": ["DFT in VASP at 0 K, in small ordered cells, from structures that the learned potential PET-MAD proposed. Each functional has its own relaxations. A ferroelectric cell's permittivity is that of one frozen domain. So a dopant or strain that makes it more polar can lower it here, and yet raise it at room temperature, by bringing the Curie point nearer. No such permittivity has a check against measurements. Of the checks against measurements that bear on such cells, r²SCAN+rVV10 passed 2 and missed 3, as the members' records say. It missed the check of changes with doping and alloying. A doped cell is one arrangement in one shape of cell, either of which can decide the sign of a change."], "members": [{"member": "2 Nb for Ti", "note": "As the cell repeats, its added Na and Nb atoms form endless rows of sites under 4 Å apart. By formal charges, its ions' shifts give a polarisation in µC/cm² of 22.1 in r²SCAN+rVV10, 21.3 in PBEsol and 18.5 in the LDA. Its own record lists a doubt.", "r²SCAN+rVV10": 10.2, "PBEsol": 9.9, "LDA": 8.9}, {"member": "2 Ta for Ti", "note": "As the cell repeats, its added Na and Ta atoms form endless rows of sites under 4 Å apart. By formal charges, its ions' shifts give a polarisation in µC/cm² of 19.7 in r²SCAN+rVV10, 19.4 in PBEsol and 17.4 in the LDA. Its own record lists a doubt.", "r²SCAN+rVV10": 15.0, "PBEsol": 14.1, "LDA": 11.7}], "agreement": {"margin": 0.4, "all methods": {"on_each_member's_sign": {"agree": 2, "disagree": 0}, "on_each_pair's_order": {"agree": 1, "disagree": 0}}, "PBEsol against r²SCAN+rVV10": {"on_each_member's_sign": {"agree": 2, "disagree": 0}, "on_each_pair's_order": {"agree": 1, "disagree": 0}, "mean_difference": -0.6, "mean_absolute_difference_as_percent_of_the_mean_size": 4.8, "mean_absolute_difference_in_changes_between_members_as_percent_of_their_mean_size": 12.5}, "LDA against r²SCAN+rVV10": {"on_each_member's_sign": {"agree": 2, "disagree": 0}, "on_each_pair's_order": {"agree": 1, "disagree": 0}, "mean_difference": -2.3, "mean_absolute_difference_as_percent_of_the_mean_size": 18.3, "mean_absolute_difference_in_changes_between_members_as_percent_of_their_mean_size": 41.7}}}, {"quantity": "the permittivity between fields of ±1 MV/cm along the most polarisable axis", "methods_and_checks": ["DFT in VASP at 0 K, in small ordered cells, from structures that the learned potential PET-MAD proposed. Each functional has its own relaxations. Of the checks against measurements that bear on such cells, r²SCAN+rVV10 passed none and missed 1, as the members' records say. A doped cell is one arrangement in one shape of cell, either of which can decide the sign of a change."], "members": [{"member": "2 Nb for Ti", "note": "As the cell repeats, its added Na and Nb atoms form endless rows of sites under 4 Å apart. The field switches it in every functional. Its own record lists a doubt.", "r²SCAN+rVV10": 217.0, "PBEsol": 219.0, "LDA": 198.0}, {"member": "2 Ta for Ti", "note": "As the cell repeats, its added Na and Ta atoms form endless rows of sites under 4 Å apart. The field switches it in every functional. Its own record lists a doubt.", "r²SCAN+rVV10": 203.0, "PBEsol": 204.0, "LDA": 185.0}], "agreement": {"margin": 5.9, "all methods": {"on_each_member's_sign": {"agree": 2, "disagree": 0}, "on_each_pair's_order": {"agree": 1, "disagree": 0}}, "PBEsol against r²SCAN+rVV10": {"on_each_member's_sign": {"agree": 2, "disagree": 0}, "on_each_pair's_order": {"agree": 1, "disagree": 0}, "mean_difference": 1.5, "mean_absolute_difference_as_percent_of_the_mean_size": 0.7, "mean_absolute_difference_in_changes_between_members_as_percent_of_their_mean_size": 7.1}, "LDA against r²SCAN+rVV10": {"on_each_member's_sign": {"agree": 2, "disagree": 0}, "on_each_pair's_order": {"agree": 1, "disagree": 0}, "mean_difference": -18.5, "mean_absolute_difference_as_percent_of_the_mean_size": 8.8, "mean_absolute_difference_in_changes_between_members_as_percent_of_their_mean_size": 7.1}}}, {"quantity": "the gap, in eV", "methods_and_checks": ["DFT in VASP at 0 K, in small ordered cells, from structures that the learned potential PET-MAD proposed. Each functional has its own relaxations, but for the hybrids and any G₀W₀, which are on the r²SCAN+rVV10 structures. Of the checks against measurements that bear on such cells, HSE06 passed 1 and missed none, as the members' records say. A doped cell is one arrangement in one shape of cell, either of which can decide the sign of a change."], "members": [{"member": "2 Nb for Ti", "note": "As the cell repeats, its added Na and Nb atoms form endless rows of sites under 4 Å apart. Its own record lists a doubt.", "r²SCAN+rVV10": 2.45, "PBEsol": 2.05, "LDA": 1.93, "HSE06": 3.52, "dielectric-dependent hybrid": 3.58}, {"member": "2 Ta for Ti", "note": "As the cell repeats, its added Na and Ta atoms form endless rows of sites under 4 Å apart. Its own record lists a doubt.", "r²SCAN+rVV10": 2.6, "PBEsol": 2.19, "LDA": 2.05, "HSE06": 3.69, "dielectric-dependent hybrid": 3.78}], "agreement": {"margin": 0.02, "all methods": {"on_each_member's_sign": {"agree": 2, "disagree": 0}, "on_each_pair's_order": {"agree": 1, "disagree": 0}}, "PBEsol against r²SCAN+rVV10": {"on_each_member's_sign": {"agree": 2, "disagree": 0}, "on_each_pair's_order": {"agree": 1, "disagree": 0}, "mean_difference": -0.405, "mean_absolute_difference_as_percent_of_the_mean_size": 16.0, "mean_absolute_difference_in_changes_between_members_as_percent_of_their_mean_size": 6.7}, "LDA against r²SCAN+rVV10": {"on_each_member's_sign": {"agree": 2, "disagree": 0}, "on_each_pair's_order": {"agree": 1, "disagree": 0}, "mean_difference": -0.535, "mean_absolute_difference_as_percent_of_the_mean_size": 21.2, "mean_absolute_difference_in_changes_between_members_as_percent_of_their_mean_size": 20.0}, "HSE06 against r²SCAN+rVV10": {"on_each_member's_sign": {"agree": 2, "disagree": 0}, "on_each_pair's_order": {"agree": 1, "disagree": 0}, "mean_difference": 1.08, "mean_absolute_difference_as_percent_of_the_mean_size": 42.8, "mean_absolute_difference_in_changes_between_members_as_percent_of_their_mean_size": 13.3}, "dielectric-dependent hybrid against r²SCAN+rVV10": {"on_each_member's_sign": {"agree": 2, "disagree": 0}, "on_each_pair's_order": {"agree": 1, "disagree": 0}, "mean_difference": 1.15, "mean_absolute_difference_as_percent_of_the_mean_size": 45.7, "mean_absolute_difference_in_changes_between_members_as_percent_of_their_mean_size": 33.3}}}]}